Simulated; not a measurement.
{"formula": "ScRh2Sb2", "space_group": "Pmmn", "property": "relaxed structure and formation energy", "method": {"name": "r²SCAN", "program": "dft", "known_error": "On compounds other than oxides and halides in our tests, it missed measured formation enthalpies by 0.06 eV per atom and volumes by 1.6% on average. Its competing phases and elements may have used any of our builds. Put on one zero, their energies agreed within 0.13 meV per atom in nine of ten, but about one magnetic run in fifty ended in another state."}, "notes": ["The values with spin–orbit coupling rest on a further run, with no atom moved. All the others leave it out.", "The hull is built from a list of measured and predicted phases of these elements, in the same method. Most of those were relaxed by a learned potential and then loosely by DFT, which in a few left the potential's cell as it was.", "In our tests the cohesive energies of 22 transition metals missed by 0.4 eV per atom on average, and a compound carries its elements' errors in proportion.", "The states at the Fermi level are averaged over about 0.1 eV.", "A label such as Rh1 counts that element's sites, in the structure's order.", "The formation energy is relative to hcp Sc (ferromagnetic in r²SCAN, unlike the real metal; the moments lower that metal by about 40 meV per Sc atom), fcc Rh and rhombohedral Sb.", "Our list of phases has no other structure of this formula, so none was compared."], "values": {"formation_energy_eV_per_atom": -0.743, "energy_above_hull_meV_per_atom": 96, "cohesive_energy_eV_per_atom": 4.74, "band_gap_eV": 0.0, "states_at_fermi_level_per_eV_per_atom": 0.5, "unenhanced_sommerfeld_coefficient_mJ_per_K2_per_mol_of_atoms": 1.17, "density_g_per_cm3": 8.38, "volume_Å3_per_atom": 19.6, "magnetic_order": "none", "formation_energy_with_spin_orbit_eV_per_atom": -0.737, "band_gap_with_spin_orbit_eV": 0.0, "states_at_fermi_level_with_spin_orbit_per_eV_per_atom": 0.5, "dimensions_of_bonding": 3, "is_polar": false, "nearest_neighbours_Å": {"Sc–Rh": 2.61, "Rh–Sb": 2.69}, "neighbours": {"Sc": "6 Rh (2 at 2.61, 2 at 2.82 and 2 at 3.09 Å) and 5 Sb (1 at 3.08 and 4 at 3.13 Å)", "Rh1": "6 Sb (2 at 2.71, 2 at 2.74 and 2 at 2.75 Å) and 2 Sc at 2.82 Å", "Rh2": "4 Sc (2 at 2.61 and 2 at 3.09 Å), 4 Sb (2 at 2.69 and 2 at 2.91 Å) and 4 Rh at 3.18 Å [distorted cuboctahedron]", "Sb1": "4 Rh (2 at 2.71 and 2 at 2.74 Å), 1 Sc at 3.08 Å and 4 Sb at 3.14 Å", "Sb2": "6 Rh (2 at 2.69, 2 at 2.75 and 2 at 2.91 Å) and 4 Sc at 3.13 Å"}, "lowest_mixture_of_other_formulas": [{"formula": "ScRhSb", "space_group": "F-43m", "share_of_atoms": 0.6, "formation_energy_eV_per_atom": -1.05, "structure_is_from": "OQMD"}, {"formula": "RhSb", "space_group": "Pnma", "share_of_atoms": 0.4, "formation_energy_eV_per_atom": -0.524, "structure_is_from": "the Materials Project"}], "energy_above_that_mixture_meV_per_atom": 96}, "structure": {"origin_choice": 2, "cell": {"a": 4.262, "b": 4.587, "c": 10.022}, "sites": [["Sc", "2a", 0.25, 0.25, 0.1784], ["Rh", "2b", 0.25, 0.75, 0.3419], ["Rh", "2b", 0.25, 0.75, 0.972], ["Sb", "2a", 0.25, 0.25, 0.4858], ["Sb", "2a", 0.25, 0.25, 0.8309]], "relaxed_in": "r²SCAN", "before_relaxation": {"source": "a calculated one from the Alexandria database", "space_group": "Pmmn", "origin_choice": 2, "cell": {"a": 4.429, "b": 4.647, "c": 9.678}, "sites": [["Sc", "2a", 0.25, 0.25, 0.1746], ["Rh", "2b", 0.25, 0.75, 0.3302], ["Rh", "2b", 0.25, 0.75, 0.9899], ["Sb", "2a", 0.25, 0.25, 0.4922], ["Sb", "2a", 0.25, 0.25, 0.8345]]}}, "notes_on_the_results": {"notes": ["DFT reaches this structure both by itself and after a learned potential has taken the relaxation's first steps. No distortion of lower symmetry was looked for, except any that an order of spins or orbitals brings, so the crystal may be unstable against one.", "No lower state came from starting with parallel or opposed spins."]}, "run_times": {"relaxation_and_ground_state": ["The learned potential PET-MAD, first guess at the structure, which DFT may not use (10 atoms): 13 s on 4 vCPUs (Intel Xeon).", "r²SCAN single point, 11 runs (10 atoms): from 11 s (192 k-points, light settings) to 29 s (432 k-points) on 4 vCPUs, summing to 3.3 min.", "r²SCAN single point, 4 runs (20 atoms, spin-polarised, light settings): from 16 s (84 k-points) to 24 s (96 k-points) on 16 vCPUs (AMD EPYC), summing to 79 s.", "r²SCAN relaxation (10 atoms, 210 k-points, 7 steps): 17 s on 16 vCPUs (AMD EPYC).", "r²SCAN relaxation (10 atoms, 72 k-points, 8 steps): 20 s on 4 vCPUs (AMD EPYC).", "r²SCAN single point with band energies (10 atoms, 252 k-points, bands at 225 k-points): 10 s on 16 vCPUs (AMD EPYC).", "r²SCAN single point with density of states (10 atoms, 147 k-points, 1,176-point k-mesh for the density of states): 7 s on 16 vCPUs (AMD EPYC).", "r²SCAN+SOC single point with density of states (10 atoms, 147 k-points, 1,176-point k-mesh for the density of states): 35 s on 16 vCPUs (AMD EPYC).", "Together these used 55 vCPU-minutes."]}}